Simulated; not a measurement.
{"formula": "Tl3BiCl6", "space_group": "P4_2/m", "property": "band gap under pressure", "method": {"name": "r²SCAN+rVV10, from cells of slightly less and more volume with the shape and atoms relaxed, at 0 K", "program": "dft", "known_error": "In our tests of r²SCAN on nine mostly stiff crystals without moments, the gap's dE/d ln V was on average 1.0 eV from the measured one and its dE/dP 7 meV per GPa, though a soft crystal's error per GPa can be many times that."}, "notes": ["The slopes leave out spin–orbit coupling, which can change them.", "The remaining notes are on the crystal's structure and ground state.", "Without spin–orbit coupling, the gap in r²SCAN+rVV10 of a compound of Pb, Bi or Po can be far wider than the real one, as it is in PbTe and Bi₂Te₃.", "With spin–orbit coupling a gap in r²SCAN+rVV10 is usually too narrow, so it needn't be nearer the real one than the gap without."], "caution": "Some of these results are doubtful; see the notes after them.", "values": {"gap_slope_with_pressure_meV_per_GPa": -27.2, "gap_slope_with_log_volume_eV": 0.62, "least_direct_gap_slope_with_log_volume_eV": 0.93, "hydrostatic_bulk_modulus_GPa": 22.8}, "structure": {"cell": {"a": 8.875, "c": 7.368}, "sites": [["Tl", "2a", 0, 0, 0], ["Tl", "4j", 0.4166, 0.2327, 0], ["Bi", "2c", 0, 0.5, 0], ["Cl", "4j", 0.2982, 0.5659, 0], ["Cl", "8k", 0.0676, 0.294, 0.2573]], "relaxed_in": "r²SCAN+rVV10", "starting_structure": "a calculated one from the Materials Project"}, "ground_state": {"method": "r²SCAN+rVV10", "program": "dft", "energy_above_hull_meV_per_atom": 11, "band_gap_eV": 3.11, "band_gap_with_spin_orbit_eV": 2.44, "magnetic_order": "none"}, "notes_on_the_results": {"notes": ["With 2% less and more volume (steps of 0.02 in ln V), and the shape and atoms relaxed, the pressure changes by +0.49 and −0.43 GPa, which is a bulk modulus of 22.8 GPa. Each 1% of volume changes a by 0.30% and c by 0.40%.", "The r²SCAN+rVV10 gap changes by −14 meV when squeezed and by +11 meV when stretched, so dE/d ln V is 0.62 eV and dE/dP is −27.2 meV per GPa.", "The least direct gap changes by −20 meV when squeezed and by +17 meV when stretched, so its dE/d ln V is 0.93 eV and its dE/dP is −40.7 meV per GPa.", "Its elastic constants didn't settle whether the structure is mechanically stable, and these results are for it with its symmetry kept.", "A slope of under 1 eV in the volume is within the method's error, so even its sign is unsure."]}, "run_times": {"this_property": ["r²SCAN+rVV10 relaxation in a fixed cell, 5 runs (20 atoms, 72 k-points): from 13 s (1 step) to 22 s (5 steps) on 16 vCPUs, summing to 85 s.", "r²SCAN+rVV10 single point with band energies, 3 runs (20 atoms, bands at 29 k-points): from 9 s (3×3×3 k-mesh) to 11 s (16 k-points) on 16 vCPUs (AMD EPYC), summing to 30 s.", "Together these used 31 vCPU-minutes."]}}